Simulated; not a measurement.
{"formula": "C12H6MnN2O4", "space_group": "C2/c", "property": "lattice thermal conductivity", "of": {"temperature_K": 300}, "method": {"name": "the phonons' Boltzmann equation with three-phonon, four-phonon and isotope scattering but none by spins, and wave-like tunnelling between branches, on forces from r²SCAN+rVV10", "program": "The DFT code, phono3py 4.13 and FourPhonon 1.3, with our own scripts for the force constants", "known_error": "In our tests near 300 K, some in PBEsol, crystals that were too anharmonic for this method or had imaginary modes came out at 0.3 to 4 times the measured value."}, "notes": ["The forces are those of the antiferromagnetic state that was calculated, at 0 K. Heat that the spins carry is left out, and so is their scattering of phonons. That scattering would lower the lattice's part, above all where the spins are disordered. In our test at 300 K, MnF₂, MnO and MnTe, and NiO and Fe₂O₃ with a U, came out at 0.7 to 1.4 times their measured conductivities, but Cr₂O₃ at 3.4 times.", "An element's sites are numbered in the order in which the structure lists them.", "Wavevectors q are in the reciprocal axes of the conventional cell.", "The remaining notes are on the crystal's structure and ground state.", "Without a U, the gap in r²SCAN+rVV10 of a compound with moments on an open d shell can be several times too narrow.", "r²SCAN+rVV10 can choose the wrong magnetic order, or give one to a crystal that really has none."], "caution": "Some of these results are doubtful; see the notes after them.", "structure": {"cell": {"a": 12.084, "b": 14.621, "c": 8.944, "beta": 132.87}, "sites": [["Mn", "4e", 0, 0.034, 0.25], ["C", "8f", 0.0604, 0.244, 0.249], ["C", "8f", 0.133, 0.3247, 0.2762], ["C", "8f", 0.1787, 0.0886, 0.7007], ["C", "8f", 0.2022, 0.1626, 0.209], ["C", "8f", 0.2274, 0.2587, 0.7782], ["C", "8f", 0.2405, 0.324, 0.2621], ["O", "8f", 0.1413, 0.0748, 0.7994], ["O", "8f", 0.1569, 0.0347, 0.5727], ["N", "8f", 0.0988, 0.163, 0.2233], ["H", "8f", 0.1104, 0.3882, 0.3131], ["H", "8f", 0.1462, 0.2621, 0.794], ["H", "8f", 0.2261, 0.0964, 0.1823]], "relaxed_in": "r²SCAN+rVV10", "starting_structure": "a measured one from the Crystallography Open Database"}, "values": {"conductivity_W_per_m_K": null}, "ground_state": {"method": "r²SCAN+rVV10", "program": "dft", "energy_above_hull_meV_per_atom": 219, "magnetic_order": "antiferromagnetic"}, "notes_on_the_results": {"notes": ["The conductivity isn't settled, since the calculation gives its phonons a mean width of 9.6% of their frequencies, which is too wide for the method, whose limit is 8%. That width may be the method's error, since the crystal has stiff bonds, with phonons up to 3208 cm⁻¹, and where such bonds swing, as in a molecular ion, this method can overstate four-phonon scattering. Without four-phonon scattering, whose calculated rates are unsure once they are so high, the mean width would be 2.0%. The fitted force constants give no imaginary phonon.", "The solution itself came to 1.11 W/(m K), as a mean over directions. That and the figures below may be far off, and count as no values. In our tests, crystals that were too anharmonic mostly came out at 0.4 to 0.9 times their measured conductivities, but CuI at 4 times. The force constants were fitted to the forces in 70 randomly displaced supercells, with Born charges found by perturbation theory with PBEsol+U, on the crystal as relaxed in that, with a U of 3.9 eV on Mn.", "By direction, the solution came to 1.49 W/(m K) along a, 1.40 along b and 1.11 along c, and its principal values are 0.40, 1.40 and 1.52. The lowest lies 10° from the normal to a and b.", "The heat capacity is 1.49 MJ/(m³ K). In displacements as large as classical thermal motion's, the cubic forces are 12% of the harmonic ones. The strongest bonds set that figure, which says little of a loosely held atom. Over all the modes, most of which carry little heat, the phonons' widths are on average 9.6% of their frequencies, and would be 2.0% without four-phonon scattering. Four-phonon collisions make 49% of the scattering of those that carry the heat.", "Half of the heat is carried by phonons below 56 cm⁻¹, and nine tenths below 180, in a spectrum that reaches 3208 and whose widest gap runs from 1651 to 3175. Half is carried by free paths of over 5.6 nm, in modes that hold 1.1% of the heat capacity. Half is carried by phonons that are faster than 2.1 km/s, and half by those that live longer than 2.1 ps. These medians follow whichever modes still carry the heat, so more scattering can raise them. Those figures are of the mean over directions. In the worst one, half of the heat is carried by modes that hold 0.35% of the heat capacity, and the carriers' velocities have a median component that way of 1.1 km/s, and their lifetimes a median of 3.7 ps. In the best, those are 1.1%, 1.7 km/s and 1.7 ps.", "By frequency, in steps of 25 cm⁻¹ from zero, the shares of the heat are 11, 34, 26, 7, 5, 4, 3, 4 and 2%, with 5% above 225. By branch, counted from the lowest at each wavevector, the first 6 carry 21, 19, 8, 17, 7 and 4%, and the other 144 together 24%.", "These are the 8 modes with the largest shares of the heat on this mesh of 90 wavevectors, each with its number of equivalent wavevectors, its frequency, speed and lifetime, and their joint share: branch 4 at q = (0, 1/3, 1/5), ×4, 57 cm⁻¹, 4.9 km/s, 2.3 ps, 6.0%; branch 4 at q = (0, 1/3, 0), ×2, 57 cm⁻¹, 5.9 km/s, 2.3 ps, 3.9%; branch 3 at q = (0, 0, 1/5), ×2, 30 cm⁻¹, 2.9 km/s, 6.4 ps, 3.8%; branch 1 at q = (0, 1/3, 1/5), ×4, 25 cm⁻¹, 2.0 km/s, 8.0 ps, 3.6%; branch 2 at q = (1/3, 0, −2/15), ×2, 36 cm⁻¹, 4.1 km/s, 3.2 ps, 3.5%; branch 1 at q = (0, 1/3, 0), ×2, 12 cm⁻¹, 1.7 km/s, 19 ps, 2.7%; branch 2 at q = (1/3, 1/3, −2/15), ×4, 37 cm⁻¹, 2.6 km/s, 3.7 ps, 2.6%; branch 1 at q = (1/3, 0, −2/15), ×2, 14 cm⁻¹, 1.7 km/s, 12 ps, 2.4%. The modes nearest Γ also stand for the longer waves that the mesh misses, so their shares, and those of the lowest frequencies, depend on the mesh. The four-phonon rates are sampled at random, so the lifetime and share of a mode that is scattered mostly that way can be far off.", "It would be 68% higher without four-phonon scattering, the same with one isotope of each element, and the same by relaxation times, which treat every collision as resisting the flow. Tunnelling between modes gives 57% of it, or 0.63 W/(m K), which is left out of the shares of the heat above. Our own correction for the longest sound waves, which phono3py's mesh samples poorly, gives 8% of the conductivity. In grains of 100 nm, whose walls scatter every phonon, it is 1.07 W/(m K), or 96% as much. That includes 0.63 W/(m K) of tunnelling, which was calculated again with the walls' scattering added to the modes' widths. Of the heat in those grains, tunnelling aside, half is carried below 56 cm⁻¹ and nine tenths below 182, and the lowest three branches carry 46%. With tunnelling, the conductivity within such a grain is 1.45 W/(m K) along a, 1.35 along b and 1.06 along c. Tunnelling isn't calculated again for the mean values without four-phonon scattering and with one isotope of each element, but is held at 0.63 W/(m K).", "By the fitted force constants, the lowest optical mode at Γ is 33 cm⁻¹, with 46% of its kinetic energy on O (40% on O1), 35% on C and 13% on Mn; and the lowest mode of the waves that double the cell, at q = (1/2, 1/2, 0), is 23 cm⁻¹, with 35% of its kinetic energy on C, 30% on O (16% on O1 and 14% on O2) and 25% on Mn. Under 40 cm⁻¹ the fit can be off by tens of cm⁻¹, and can hide a weak instability. A mode can be low because its atoms are heavy, so these shares needn't show which atom is held most loosely.", "At 300 K its phonons are strongly damped. Heat then also shifts their frequencies, which is left out, and can change the value by a third or more. The widths and the four-phonon share may be too high, and the conductivity too low, since the crystal has stiff bonds, with phonons up to 3208 cm⁻¹, and where such bonds swing, as in a molecular ion, this method can overstate four-phonon scattering. Hydrogen's zero-point motion is large, and its effect on the force constants is left out. In our test, r²SCAN gave LiH 1.5 times its measured conductivity, and NaH 3 times a pressed pellet's.", "In its harmonic spectrum, by frozen waves, a mode at Γ or on the zone's boundary is too soft, beside the calculation's noise, to be sure of its frequency or that it's real."]}, "run_times": {"this_property": ["Drawing of randomly displaced supercells: 8 s on 4 vCPUs (AMD EPYC).", "r²SCAN+rVV10 single point, 74 runs (spin-polarised): from 19 s (150 atoms, 4 k-points) to 3.8 min (250 atoms, 12 k-points) on 16 vCPUs, summing to 56 min.", "PBEsol+U single point, 2 runs (50 atoms, spin-polarised): 13 s (16 k-points) and 41 s (60 k-points) on 16 vCPUs (AMD EPYC).", "PBEsol+U relaxation, 2 runs (50 atoms, 16 k-points, spin-polarised): 17 s (2 steps) and 47 s (11 steps) on 16 vCPUs (AMD EPYC).", "PBEsol+U single point with band energies, 2 runs (50 atoms, 60 k-points, spin-polarised): 34 s (bands at 26 k-points) and 97 s (bands at 61 k-points) on 16 vCPUs (AMD EPYC).", "PBEsol+U DFPT permittivity and Born charges with their ground state (50 atoms, 3×3×3 k-mesh, further k-points of its own for the field's response, spin-polarised): 99 s on 16 vCPUs (AMD EPYC).", "phono3py and FourPhonon, phonon Boltzmann transport with three-phonon scattering and randomly sampled four-phonon processes, after a fit of force constants to given forces (50 atoms, 90 three-phonon q-points): 26 min on 16 vCPUs (Intel Xeon).", "Together these used 24 vCPU-hours."]}}